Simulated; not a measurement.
{"formula": "CuGa2O(SeO3)3", "space_group": "Pmna", "property": "infrared spectrum", "method": {"name": "r²SCAN, from the harmonic vibrations at Γ and the Born charges, with those charges from Berry phases, and with the electronic permittivity in HSE06", "program": "dft", "known_error": "In our tests of r²SCAN on 200 measured infrared and Raman lines of 41 crystals, half of the frequencies were within 1.6% and nine in ten within 7%, soft ones worst, but no intensity was compared with a measurement; none of those tests was on a magnet."}, "notes": ["In our tests HSE06's electronic permittivity was 5% below the measured one in MnO, and 7 to 25% below PBEsol+U's in four oxides.", "By symmetry, the optical modes are 27Ag + 21B1g + 19B2g + 29B3g, seen in Raman spectra alone; 28B1u + 26B2u + 20B3u, seen in infrared spectra alone; and 19Au, seen in neither.", "Only a few kinds of bond are examined in naming a mode's motion, so it may also stretch others.", "The lines are at their harmonic, transverse frequencies, and a negative one is imaginary. Stability away from Γ wasn't calculated. Intensities are areas, averaged over directions and for a mole of the formula as it's written. A relative one has the largest as 100, and is null where symmetry forbids the line. Brackets give the direction of the field that is absorbed. Only the main shares of the kinetic energy are given.", "The remaining notes are on the crystal's structure and ground state.", "r²SCAN binds monovalent Cu in oxides too weakly against divalent Cu and the metal, by about 0.1 eV for each Cu atom in our test against measurement. So it makes Cu₂O unstable against CuO and Cu, though the real one is stable.", "r²SCAN can choose the wrong magnetic order, or give one to a crystal that really has none."], "caution": "Some of these results are doubtful; see the notes after them.", "values": {"infrared_active_lines": 74, "strongest_line_cm-1": 677, "its_intensity_km_per_mol": 1565, "total_intensity_km_per_mol": 9592, "highest_polar_longitudinal_frequency_cm-1": 887, "lines": [{"frequency_cm-1": -18, "symmetry": "B2g", "relative_intensity": null, "raman_active": true, "kinetic_energy": "Ga 57%, O 23%, Se 18%"}, {"frequency_cm-1": 28, "symmetry": "B1g", "relative_intensity": null, "raman_active": true, "kinetic_energy": "Se 39%, Ga 32%, O 23%"}, {"frequency_cm-1": 34, "symmetry": "Au", "relative_intensity": null, "raman_active": false, "kinetic_energy": "Ga 61%, Se 20%, O 20%"}, {"frequency_cm-1": 39, "symmetry": "Ag", "relative_intensity": null, "raman_active": true, "kinetic_energy": "Se 36%, Ga 28%, O 24%"}, {"frequency_cm-1": 42, "symmetry": "Au", "relative_intensity": null, "raman_active": false, "kinetic_energy": "Cu 82%"}, {"frequency_cm-1": 43, "symmetry": "B2g", "relative_intensity": null, "raman_active": true, "kinetic_energy": "Cu 79%"}, {"frequency_cm-1": 48, "symmetry": "B3g", "relative_intensity": null, "raman_active": true, "kinetic_energy": "Se 42%, Cu 22%, O 22%"}, {"frequency_cm-1": 50, "symmetry": "B1g", "relative_intensity": null, "raman_active": true, "kinetic_energy": "Ga 41%, Se 31%, O 23%"}, {"frequency_cm-1": 57, "symmetry": "B3u (∥ a)", "relative_intensity": 0, "raman_active": false, "kinetic_energy": "Ga 43%, Se 32%, O 21%"}, {"frequency_cm-1": 59, "symmetry": "B1g", "relative_intensity": null, "raman_active": true, "kinetic_energy": "Se 34%, O 31%, Cu 23%"}, {"frequency_cm-1": 60, "symmetry": "B1u (∥ c)", "relative_intensity": 0, "raman_active": false, "kinetic_energy": "Se 43%, O 27%, Ga 19%"}, {"frequency_cm-1": 65, "symmetry": "B3u (∥ a)", "relative_intensity": 0, "raman_active": false, "kinetic_energy": "O 36%, Ga 27%, Se 21%"}, {"frequency_cm-1": 82, "symmetry": "B1u (∥ c)", "relative_intensity": 0, "raman_active": false, "kinetic_energy": "Ga 48%, Se 35%, O 17%"}, {"frequency_cm-1": 83, "symmetry": "Ag", "relative_intensity": null, "raman_active": true, "kinetic_energy": "Cu 38%, Se 30%, O 17%"}, {"frequency_cm-1": 84, "symmetry": "B2u (∥ b)", "relative_intensity": 5, "raman_active": false, "kinetic_energy": "Cu 44%, Se 33%, O 16%"}, {"frequency_cm-1": 86, "symmetry": "B3g", "relative_intensity": null, "raman_active": true, "kinetic_energy": "Ga 43%, Se 30%, O 25%"}, {"frequency_cm-1": 90, "symmetry": "B3g", "relative_intensity": null, "raman_active": true, "kinetic_energy": "Se 40%, Ga 35%, O 17%"}, {"frequency_cm-1": 91, "symmetry": "B1u (∥ c)", "relative_intensity": 0, "raman_active": false, "kinetic_energy": "Se 45%, O 26%, Ga 23%"}, {"frequency_cm-1": 98, "symmetry": "B2u (∥ b)", "relative_intensity": 2, "raman_active": false, "kinetic_energy": "Ga 56%, Se 26%, O 15%"}, {"frequency_cm-1": 101, "symmetry": "B3g", "relative_intensity": null, "raman_active": true, "kinetic_energy": "Se 49%, O 39%"}, {"frequency_cm-1": 102, "symmetry": "B1u (∥ c)", "relative_intensity": 0, "raman_active": false, "kinetic_energy": "Se 49%, O 36%"}, {"frequency_cm-1": 110, "symmetry": "B2g", "relative_intensity": null, "raman_active": true, "kinetic_energy": "Se 57%, O 41%"}, {"frequency_cm-1": 113, "symmetry": "Au", "relative_intensity": null, "raman_active": false, "kinetic_energy": "Se 54%, O 41%"}, {"frequency_cm-1": 117, "symmetry": "B3g", "relative_intensity": null, "raman_active": true, "kinetic_energy": "Se 57%, O 30%"}, {"frequency_cm-1": 119, "symmetry": "B1u (∥ c)", "relative_intensity": 0, "raman_active": false, "kinetic_energy": "Se 53%, O 40%"}, {"frequency_cm-1": 123, "symmetry": "Ag", "relative_intensity": null, "raman_active": true, "kinetic_energy": "Ga 45%, Se 28%"}, {"frequency_cm-1": 123, "symmetry": "B1g", "relative_intensity": null, "raman_active": true, "kinetic_energy": "Cu 38%, O 25%, Ga 24%"}, {"frequency_cm-1": 124, "symmetry": "B2g", "relative_intensity": null, "raman_active": true, "kinetic_energy": "O 72%, Se 27%"}, {"frequency_cm-1": 124, "symmetry": "B3u (∥ a)", "relative_intensity": 0, "raman_active": false, "kinetic_energy": "O 57%, Cu 31%"}, {"frequency_cm-1": 126, "symmetry": "Au", "relative_intensity": null, "raman_active": false, "kinetic_energy": "Se 38%, O 34%, Ga 27%"}, {"frequency_cm-1": 129, "symmetry": "B3u (∥ a)", "relative_intensity": 0, "raman_active": false, "kinetic_energy": "O 37%, Cu 30%, Se 22%"}, {"frequency_cm-1": 130, "symmetry": "B2g", "relative_intensity": null, "raman_active": true, "kinetic_energy": "Se 45%, O 35%"}, {"frequency_cm-1": 134, "symmetry": "B2u (∥ b)", "relative_intensity": 2, "raman_active": false, "kinetic_energy": "Se 57%, O 24%, Ga 19%"}, {"frequency_cm-1": 137, "symmetry": "Ag", "relative_intensity": null, "raman_active": true, "kinetic_energy": "Se 52%, O 27%, Ga 19%"}, {"frequency_cm-1": 138, "symmetry": "B2u (∥ b)", "relative_intensity": 0, "raman_active": false, "kinetic_energy": "Se 71%, O 26%"}, {"frequency_cm-1": 139, "symmetry": "B1g", "relative_intensity": null, "raman_active": true, "kinetic_energy": "O 61%, Cu 17%"}, {"frequency_cm-1": 143, "symmetry": "B3g", "relative_intensity": null, "raman_active": true, "kinetic_energy": "O 47%, Se 37%"}, {"frequency_cm-1": 144, "symmetry": "Au", "relative_intensity": null, "raman_active": false, "kinetic_energy": "O 53%, Ga 22%, Se 21%"}, {"frequency_cm-1": 147, "symmetry": "Au", "relative_intensity": null, "raman_active": false, "kinetic_energy": "O 60%, Se 39%"}, {"frequency_cm-1": 148, "symmetry": "B1g", "relative_intensity": null, "raman_active": true, "kinetic_energy": "O 86%"}, {"frequency_cm-1": 149, "symmetry": "B3u (∥ a)", "relative_intensity": 4, "raman_active": false, "kinetic_energy": "O 73%, Ga 17%"}, {"frequency_cm-1": 152, "symmetry": "B2g", "relative_intensity": null, "raman_active": true, "kinetic_energy": "Ga 53%, O 33%"}, {"frequency_cm-1": 154, "symmetry": "B2u (∥ b)", "relative_intensity": 0, "raman_active": false, "kinetic_energy": "Se 38%, O 34%, Ga 19%"}, {"frequency_cm-1": 158, "symmetry": "Ag", "relative_intensity": null, "raman_active": true, "kinetic_energy": "Se 46%, O 35%, Ga 15%"}, {"frequency_cm-1": 161, "symmetry": "B1g", "relative_intensity": null, "raman_active": true, "kinetic_energy": "O 67%, Se 17%"}, {"frequency_cm-1": 163, "symmetry": "Ag", "relative_intensity": null, "raman_active": true, "kinetic_energy": "Se 48%, O 28%, Ga 16%"}, {"frequency_cm-1": 167, "symmetry": "B3u (∥ a)", "relative_intensity": 0, "raman_active": false, "kinetic_energy": "O 61%, Se 18%"}, {"frequency_cm-1": 170, "symmetry": "B1u (∥ c)", "relative_intensity": 4, "raman_active": false, "kinetic_energy": "O 53%, Ga 29%, Se 17%"}, {"frequency_cm-1": 170, "symmetry": "Ag", "relative_intensity": null, "raman_active": true, "kinetic_energy": "O 49%, Se 40%"}, {"frequency_cm-1": 171, "symmetry": "B2u (∥ b)", "relative_intensity": 25, "raman_active": false, "kinetic_energy": "O 52%, Ga 28%, Se 17%"}, {"frequency_cm-1": 174, "symmetry": "B2u (∥ b)", "relative_intensity": 0, "raman_active": false, "kinetic_energy": "O 37%, Se 32%, Cu 21%"}, {"frequency_cm-1": 177, "symmetry": "B3g", "relative_intensity": null, "raman_active": true, "kinetic_energy": "Ga 41%, O 33%, Se 24%"}, {"frequency_cm-1": 179, "symmetry": "B1u (∥ c)", "relative_intensity": 8, "raman_active": false, "kinetic_energy": "O 33%, Ga 33%, Se 32%"}, {"frequency_cm-1": 184, "symmetry": "Au", "relative_intensity": null, "raman_active": false, "kinetic_energy": "O 70%, Ga 21%"}, {"frequency_cm-1": 184, "symmetry": "B1g", "relative_intensity": null, "raman_active": true, "kinetic_energy": "Ga 76%"}, {"frequency_cm-1": 187, "symmetry": "B3u (∥ a)", "relative_intensity": 10, "raman_active": false, "kinetic_energy": "Ga 72%, O 18%"}, {"frequency_cm-1": 191, "symmetry": "B3g", "relative_intensity": null, "raman_active": true, "kinetic_energy": "O 49%, Se 42%"}, {"frequency_cm-1": 191, "symmetry": "Ag", "relative_intensity": null, "raman_active": true, "kinetic_energy": "O 44%, Se 32%"}, {"frequency_cm-1": 191, "symmetry": "B2g", "relative_intensity": null, "raman_active": true, "kinetic_energy": "O 67%, Se 16%"}, {"frequency_cm-1": 197, "symmetry": "B1g", "relative_intensity": null, "raman_active": true, "kinetic_energy": "Cu 44%, O 32%, Se 15%"}, {"frequency_cm-1": 198, "symmetry": "B3u (∥ a)", "relative_intensity": 1, "raman_active": false, "kinetic_energy": "Cu 44%, O 29%, Se 18%"}, {"frequency_cm-1": 199, "symmetry": "B1u (∥ c)", "relative_intensity": 1, "raman_active": false, "kinetic_energy": "O 35%, Ga 34%, Se 30%"}, {"frequency_cm-1": 200, "symmetry": "B2u (∥ b)", "relative_intensity": 5, "raman_active": false, "kinetic_energy": "Se 58%, O 37%"}, {"frequency_cm-1": 206, "symmetry": "B2g", "relative_intensity": null, "raman_active": true, "kinetic_energy": "O 66%, Ga 24%"}, {"frequency_cm-1": 209, "symmetry": "B1g", "relative_intensity": null, "raman_active": true, "kinetic_energy": "O 32%, Se 29%, Ga 29%"}, {"frequency_cm-1": 209, "symmetry": "Ag", "relative_intensity": null, "raman_active": true, "kinetic_energy": "Se 66%, O 30%"}, {"frequency_cm-1": 210, "symmetry": "B1g", "relative_intensity": null, "raman_active": true, "kinetic_energy": "O 88%"}, {"frequency_cm-1": 211, "symmetry": "B3g", "relative_intensity": null, "raman_active": true, "kinetic_energy": "Cu 43%, O 33%"}, {"frequency_cm-1": 212, "symmetry": "B3u (∥ a)", "relative_intensity": 8, "raman_active": false, "kinetic_energy": "O 41%, Se 28%, Ga 26%"}, {"frequency_cm-1": 215, "symmetry": "B1u (∥ c)", "relative_intensity": 0, "raman_active": false, "kinetic_energy": "Cu 67%, O 22%"}, {"frequency_cm-1": 220, "symmetry": "B3g", "relative_intensity": null, "raman_active": true, "kinetic_energy": "O 33%, Ga 28%, Cu 20%"}, {"frequency_cm-1": 221, "symmetry": "Au", "relative_intensity": null, "raman_active": false, "kinetic_energy": "O 60%, Ga 25%"}, {"frequency_cm-1": 227, "symmetry": "B2u (∥ b)", "relative_intensity": 0, "raman_active": false, "kinetic_energy": "O 46%, Ga 34%, Se 20%"}, {"frequency_cm-1": 232, "symmetry": "B3u (∥ a)", "relative_intensity": 0, "raman_active": false, "kinetic_energy": "O 83%"}, {"frequency_cm-1": 232, "symmetry": "Ag", "relative_intensity": null, "raman_active": true, "kinetic_energy": "O 54%, Ga 31%, Se 15%"}, {"frequency_cm-1": 243, "symmetry": "B2g", "relative_intensity": null, "raman_active": true, "kinetic_energy": "O 70%, Se 17%"}, {"frequency_cm-1": 245, "symmetry": "Au", "relative_intensity": null, "raman_active": false, "kinetic_energy": "O 70%, Se 18%"}, {"frequency_cm-1": 256, "symmetry": "B2u (∥ b)", "relative_intensity": 0, "raman_active": false, "kinetic_energy": "O 72%, Se 19%"}, {"frequency_cm-1": 256, "symmetry": "B1u (∥ c)", "relative_intensity": 3, "raman_active": false, "kinetic_energy": "O 75%, Se 20%"}, {"frequency_cm-1": 257, "symmetry": "B3g", "relative_intensity": null, "raman_active": true, "kinetic_energy": "O 56%, Se 28%"}, {"frequency_cm-1": 265, "symmetry": "Ag", "relative_intensity": null, "raman_active": true, "kinetic_energy": "O 64%, Se 24%"}, {"frequency_cm-1": 280, "symmetry": "B1u (∥ c)", "relative_intensity": 5, "raman_active": false, "kinetic_energy": "O 78%"}, {"frequency_cm-1": 280, "symmetry": "B3g", "relative_intensity": null, "raman_active": true, "kinetic_energy": "O 76%"}, {"frequency_cm-1": 285, "symmetry": "B1g", "relative_intensity": null, "raman_active": true, "kinetic_energy": "O 90%"}, {"frequency_cm-1": 291, "symmetry": "B3u (∥ a)", "relative_intensity": 21, "raman_active": false, "kinetic_energy": "O 91%"}, {"frequency_cm-1": 292, "symmetry": "B1u (∥ c)", "relative_intensity": 0, "raman_active": false, "kinetic_energy": "O 35%, Cu 33%, Se 23%"}, {"frequency_cm-1": 294, "symmetry": "B2u (∥ b)", "relative_intensity": 8, "raman_active": false, "kinetic_energy": "O 63%, Se 25%"}, {"frequency_cm-1": 296, "symmetry": "B2g", "relative_intensity": null, "raman_active": true, "kinetic_energy": "O 95%"}, {"frequency_cm-1": 298, "symmetry": "Ag", "relative_intensity": null, "raman_active": true, "kinetic_energy": "O 81%"}, {"frequency_cm-1": 300, "symmetry": "B3g", "relative_intensity": null, "raman_active": true, "kinetic_energy": "Cu 39%, Se 35%, O 18%"}, {"frequency_cm-1": 300, "symmetry": "Au", "relative_intensity": null, "raman_active": false, "kinetic_energy": "O 88%"}, {"frequency_cm-1": 307, "symmetry": "B1u (∥ c)", "relative_intensity": 5, "raman_active": false, "kinetic_energy": "O 40%, Se 32%, Ga 20%"}, {"frequency_cm-1": 311, "symmetry": "B3u (∥ a)", "relative_intensity": 5, "raman_active": false, "kinetic_energy": "O 83%"}, {"frequency_cm-1": 312, "symmetry": "Ag", "relative_intensity": null, "raman_active": true, "kinetic_energy": "O 49%, Se 38%"}, {"frequency_cm-1": 314, "symmetry": "B3g", "relative_intensity": null, "raman_active": true, "kinetic_energy": "O 50%, Ga 23%, Se 22%"}, {"frequency_cm-1": 315, "symmetry": "B2u (∥ b)", "relative_intensity": 0, "raman_active": false, "kinetic_energy": "O 53%, Se 27%, Ga 20%"}, {"frequency_cm-1": 316, "symmetry": "B1g", "relative_intensity": null, "raman_active": true, "kinetic_energy": "O 86%"}, {"frequency_cm-1": 321, "symmetry": "B1u (∥ c)", "relative_intensity": 0, "raman_active": false, "kinetic_energy": "Se 35%, O 29%, Ga 24%"}, {"frequency_cm-1": 328, "symmetry": "B3g", "relative_intensity": null, "raman_active": true, "kinetic_energy": "O 42%, Se 31%, Ga 19%"}, {"frequency_cm-1": 332, "symmetry": "B2g", "relative_intensity": null, "raman_active": true, "kinetic_energy": "O 90%"}, {"frequency_cm-1": 334, "symmetry": "Ag", "relative_intensity": null, "raman_active": true, "kinetic_energy": "Ga 50%, O 27%, Se 23%"}, {"frequency_cm-1": 340, "symmetry": "B2u (∥ b)", "relative_intensity": 0, "raman_active": false, "kinetic_energy": "O 46%, Ga 29%, Se 25%"}, {"frequency_cm-1": 341, "symmetry": "Au", "relative_intensity": null, "raman_active": false, "kinetic_energy": "O 93%"}, {"frequency_cm-1": 347, "symmetry": "B1g", "relative_intensity": null, "raman_active": true, "kinetic_energy": "O 88%"}, {"frequency_cm-1": 356, "symmetry": "B3u (∥ a)", "relative_intensity": 0, "raman_active": false, "kinetic_energy": "O 90%"}, {"frequency_cm-1": 356, "symmetry": "B1u (∥ c)", "relative_intensity": 0, "raman_active": false, "kinetic_energy": "O 68%, Se 16%"}, {"frequency_cm-1": 359, "symmetry": "B3g", "relative_intensity": null, "raman_active": true, "kinetic_energy": "O 65%, Se 19%"}, {"frequency_cm-1": 360, "symmetry": "B2g", "relative_intensity": null, "raman_active": true, "kinetic_energy": "O 82%, Se 18%"}, {"frequency_cm-1": 362, "symmetry": "Au", "relative_intensity": null, "raman_active": false, "kinetic_energy": "O 83%, Se 17%"}, {"frequency_cm-1": 381, "symmetry": "B2u (∥ b)", "relative_intensity": 3, "raman_active": false, "kinetic_energy": "O 80%"}, {"frequency_cm-1": 382, "symmetry": "Ag", "relative_intensity": null, "raman_active": true, "kinetic_energy": "O 78%"}, {"frequency_cm-1": 385, "symmetry": "B1u (∥ c)", "relative_intensity": 0, "raman_active": false, "kinetic_energy": "O 52%, Ga 41%"}, {"frequency_cm-1": 389, "symmetry": "Au", "relative_intensity": null, "raman_active": false, "kinetic_energy": "O 91%"}, {"frequency_cm-1": 389, "symmetry": "B2g", "relative_intensity": null, "raman_active": true, "kinetic_energy": "O 92%"}, {"frequency_cm-1": 392, "symmetry": "B3g", "relative_intensity": null, "raman_active": true, "kinetic_energy": "Ga 63%, O 32%"}, {"frequency_cm-1": 399, "symmetry": "B1u (∥ c)", "relative_intensity": 3, "raman_active": false, "kinetic_energy": "O 61%, Ga 30%"}, {"frequency_cm-1": 404, "symmetry": "B3g", "relative_intensity": null, "raman_active": true, "kinetic_energy": "O 75%, Ga 19%"}, {"frequency_cm-1": 408, "symmetry": "B1g", "relative_intensity": null, "raman_active": true, "kinetic_energy": "O 68%, Ga 20%"}, {"frequency_cm-1": 410, "symmetry": "B3u (∥ a)", "relative_intensity": 5, "raman_active": false, "kinetic_energy": "O 67%, Ga 18%"}, {"frequency_cm-1": 414, "symmetry": "B2g", "relative_intensity": null, "raman_active": true, "kinetic_energy": "O 78%"}, {"frequency_cm-1": 416, "symmetry": "Au", "relative_intensity": null, "raman_active": false, "kinetic_energy": "O 77%"}, {"frequency_cm-1": 420, "symmetry": "Ag", "relative_intensity": null, "raman_active": true, "kinetic_energy": "O 97%"}, {"frequency_cm-1": 423, "symmetry": "B2u (∥ b)", "relative_intensity": 0, "raman_active": false, "kinetic_energy": "O 98%"}, {"frequency_cm-1": 424, "symmetry": "B1g", "relative_intensity": null, "raman_active": true, "kinetic_energy": "O 67%, Cu 22%"}, {"frequency_cm-1": 426, "symmetry": "B3u (∥ a)", "relative_intensity": 12, "raman_active": false, "kinetic_energy": "O 69%, Cu 19%"}, {"frequency_cm-1": 437, "symmetry": "B2u (∥ b)", "relative_intensity": 0, "raman_active": false, "kinetic_energy": "O 95%"}, {"frequency_cm-1": 438, "symmetry": "Ag", "relative_intensity": null, "raman_active": true, "kinetic_energy": "O 96%"}, {"frequency_cm-1": 440, "symmetry": "B1g", "relative_intensity": null, "raman_active": true, "kinetic_energy": "O 82%"}, {"frequency_cm-1": 440, "symmetry": "B3u (∥ a)", "relative_intensity": 5, "raman_active": false, "kinetic_energy": "O 80%, Cu 15%"}, {"frequency_cm-1": 467, "symmetry": "B3g", "relative_intensity": null, "raman_active": true, "kinetic_energy": "O 86%"}, {"frequency_cm-1": 469, "symmetry": "B1u (∥ c)", "relative_intensity": 0, "raman_active": false, "kinetic_energy": "O 84%"}, {"frequency_cm-1": 481, "symmetry": "B2u (∥ b)", "relative_intensity": 5, "raman_active": false, "kinetic_energy": "O 91%"}, {"frequency_cm-1": 482, "symmetry": "B3g", "relative_intensity": null, "raman_active": true, "kinetic_energy": "O 84%"}, {"frequency_cm-1": 483, "symmetry": "B1u (∥ c)", "relative_intensity": 44, "raman_active": false, "kinetic_energy": "O 86%"}, {"frequency_cm-1": 486, "symmetry": "Ag", "relative_intensity": null, "raman_active": true, "kinetic_energy": "O 91%"}, {"frequency_cm-1": 499, "symmetry": "B1u (∥ c)", "relative_intensity": 8, "raman_active": false, "kinetic_energy": "O 82%"}, {"frequency_cm-1": 501, "symmetry": "B2g", "relative_intensity": null, "raman_active": true, "kinetic_energy": "O 97%"}, {"frequency_cm-1": 501, "symmetry": "Au", "relative_intensity": null, "raman_active": false, "kinetic_energy": "O 97%"}, {"frequency_cm-1": 503, "symmetry": "Ag", "relative_intensity": null, "raman_active": true, "kinetic_energy": "O 91%"}, {"frequency_cm-1": 505, "symmetry": "B3g", "relative_intensity": null, "raman_active": true, "kinetic_energy": "O 84%"}, {"frequency_cm-1": 509, "symmetry": "B1u (∥ c)", "relative_intensity": 0, "raman_active": false, "kinetic_energy": "O 81%, Se 17%"}, {"frequency_cm-1": 515, "symmetry": "B2u (∥ b)", "relative_intensity": 10, "raman_active": false, "kinetic_energy": "O 86%"}, {"frequency_cm-1": 515, "symmetry": "Ag", "relative_intensity": null, "raman_active": true, "kinetic_energy": "O 85%"}, {"frequency_cm-1": 522, "symmetry": "B3g", "relative_intensity": null, "raman_active": true, "kinetic_energy": "O 89%"}, {"frequency_cm-1": 530, "symmetry": "B2u (∥ b)", "relative_intensity": 1, "raman_active": false, "kinetic_energy": "O 87%"}, {"frequency_cm-1": 583, "symmetry": "B1u (∥ c)", "relative_intensity": 2, "raman_active": false, "kinetic_energy": "O 86%", "motion": "stretches Se–O"}, {"frequency_cm-1": 605, "symmetry": "B2u (∥ b)", "relative_intensity": 64, "raman_active": false, "kinetic_energy": "O 85%", "motion": "stretches Se–O"}, {"frequency_cm-1": 631, "symmetry": "B2g", "relative_intensity": null, "raman_active": true, "kinetic_energy": "O 86%", "motion": "stretches Se–O"}, {"frequency_cm-1": 632, "symmetry": "B3g", "relative_intensity": null, "raman_active": true, "kinetic_energy": "O 86%", "motion": "stretches Se–O"}, {"frequency_cm-1": 634, "symmetry": "Au", "relative_intensity": null, "raman_active": false, "kinetic_energy": "O 86%", "motion": "stretches Se–O"}, {"frequency_cm-1": 635, "symmetry": "B2u (∥ b)", "relative_intensity": 50, "raman_active": false, "kinetic_energy": "O 89%"}, {"frequency_cm-1": 636, "symmetry": "Ag", "relative_intensity": null, "raman_active": true, "kinetic_energy": "O 86%"}, {"frequency_cm-1": 638, "symmetry": "B1u (∥ c)", "relative_intensity": 2, "raman_active": false, "kinetic_energy": "O 86%"}, {"frequency_cm-1": 643, "symmetry": "B1u (∥ c)", "relative_intensity": 5, "raman_active": false, "kinetic_energy": "O 85%", "motion": "stretches Se–O"}, {"frequency_cm-1": 649, "symmetry": "B3g", "relative_intensity": null, "raman_active": true, "kinetic_energy": "O 84%", "motion": "stretches Se–O"}, {"frequency_cm-1": 673, "symmetry": "B1g", "relative_intensity": null, "raman_active": true, "kinetic_energy": "O 80%", "motion": "stretches Se–O"}, {"frequency_cm-1": 673, "symmetry": "B2u (∥ b)", "relative_intensity": 3, "raman_active": false, "kinetic_energy": "O 86%", "motion": "stretches Se–O"}, {"frequency_cm-1": 676, "symmetry": "Ag", "relative_intensity": null, "raman_active": true, "kinetic_energy": "O 86%", "motion": "stretches Se–O"}, {"frequency_cm-1": 677, "symmetry": "B3u (∥ a)", "relative_intensity": 100, "raman_active": false, "kinetic_energy": "O 80%", "motion": "stretches Se–O"}, {"frequency_cm-1": 698, "symmetry": "B3g", "relative_intensity": null, "raman_active": true, "kinetic_energy": "O 88%", "motion": "stretches Se–O"}, {"frequency_cm-1": 706, "symmetry": "Ag", "relative_intensity": null, "raman_active": true, "kinetic_energy": "O 87%", "motion": "stretches Se–O"}, {"frequency_cm-1": 721, "symmetry": "B3u (∥ a)", "relative_intensity": 66, "raman_active": false, "kinetic_energy": "O 84%, Se 15%", "motion": "stretches Se–O"}, {"frequency_cm-1": 722, "symmetry": "B1g", "relative_intensity": null, "raman_active": true, "kinetic_energy": "O 84%, Se 16%", "motion": "stretches Se–O"}, {"frequency_cm-1": 723, "symmetry": "B1u (∥ c)", "relative_intensity": 26, "raman_active": false, "kinetic_energy": "O 87%", "motion": "stretches Se–O"}, {"frequency_cm-1": 725, "symmetry": "B2u (∥ b)", "relative_intensity": 0, "raman_active": false, "kinetic_energy": "O 85%", "motion": "stretches Se–O"}, {"frequency_cm-1": 742, "symmetry": "Ag", "relative_intensity": null, "raman_active": true, "kinetic_energy": "O 89%", "motion": "stretches Se–O"}, {"frequency_cm-1": 742, "symmetry": "B1g", "relative_intensity": null, "raman_active": true, "kinetic_energy": "O 85%", "motion": "stretches Se–O"}, {"frequency_cm-1": 745, "symmetry": "B3u (∥ a)", "relative_intensity": 13, "raman_active": false, "kinetic_energy": "O 85%", "motion": "stretches Se–O"}, {"frequency_cm-1": 748, "symmetry": "B2g", "relative_intensity": null, "raman_active": true, "kinetic_energy": "O 88%", "motion": "stretches Se–O"}, {"frequency_cm-1": 749, "symmetry": "Au", "relative_intensity": null, "raman_active": false, "kinetic_energy": "O 87%", "motion": "stretches Se–O"}, {"frequency_cm-1": 760, "symmetry": "B2g", "relative_intensity": null, "raman_active": true, "kinetic_energy": "O 85%, Se 15%", "motion": "stretches Se–O"}, {"frequency_cm-1": 761, "symmetry": "Au", "relative_intensity": null, "raman_active": false, "kinetic_energy": "O 85%", "motion": "stretches Se–O"}, {"frequency_cm-1": 768, "symmetry": "B3g", "relative_intensity": null, "raman_active": true, "kinetic_energy": "O 87%", "motion": "stretches Se–O"}, {"frequency_cm-1": 799, "symmetry": "B1g", "relative_intensity": null, "raman_active": true, "kinetic_energy": "O 89%"}, {"frequency_cm-1": 800, "symmetry": "B3u (∥ a)", "relative_intensity": 5, "raman_active": false, "kinetic_energy": "O 89%"}, {"frequency_cm-1": 812, "symmetry": "B1u (∥ c)", "relative_intensity": 2, "raman_active": false, "kinetic_energy": "O 91%", "motion": "stretches Se–O"}, {"frequency_cm-1": 814, "symmetry": "B2u (∥ b)", "relative_intensity": 9, "raman_active": false, "kinetic_energy": "O 92%", "motion": "stretches Se–O"}, {"frequency_cm-1": 819, "symmetry": "B3g", "relative_intensity": null, "raman_active": true, "kinetic_energy": "O 92%", "motion": "stretches Se–O"}, {"frequency_cm-1": 821, "symmetry": "Ag", "relative_intensity": null, "raman_active": true, "kinetic_energy": "O 92%", "motion": "stretches Se–O"}, {"frequency_cm-1": 825, "symmetry": "B1u (∥ c)", "relative_intensity": 18, "raman_active": false, "kinetic_energy": "O 89%", "motion": "stretches Se–O"}, {"frequency_cm-1": 831, "symmetry": "Ag", "relative_intensity": null, "raman_active": true, "kinetic_energy": "O 91%", "motion": "stretches Se–O"}, {"frequency_cm-1": 835, "symmetry": "B3g", "relative_intensity": null, "raman_active": true, "kinetic_energy": "O 89%", "motion": "stretches Se–O"}, {"frequency_cm-1": 837, "symmetry": "B2u (∥ b)", "relative_intensity": 0, "raman_active": false, "kinetic_energy": "O 89%", "motion": "stretches Se–O"}, {"frequency_cm-1": 839, "symmetry": "B1u (∥ c)", "relative_intensity": 4, "raman_active": false, "kinetic_energy": "O 90%", "motion": "stretches Se–O"}, {"frequency_cm-1": 841, "symmetry": "B2g", "relative_intensity": null, "raman_active": true, "kinetic_energy": "O 91%", "motion": "stretches Se–O"}, {"frequency_cm-1": 843, "symmetry": "Au", "relative_intensity": null, "raman_active": false, "kinetic_energy": "O 90%", "motion": "stretches Se–O"}, {"frequency_cm-1": 860, "symmetry": "B3g", "relative_intensity": null, "raman_active": true, "kinetic_energy": "O 90%", "motion": "stretches Se–O"}, {"frequency_cm-1": 870, "symmetry": "B2u (∥ b)", "relative_intensity": 13, "raman_active": false, "kinetic_energy": "O 90%", "motion": "stretches Se–O"}, {"frequency_cm-1": 882, "symmetry": "Ag", "relative_intensity": null, "raman_active": true, "kinetic_energy": "O 89%", "motion": "stretches Se–O"}]}, "structure": {"cell": {"a": 6.625, "b": 9.745, "c": 13.099}, "sites": [["Cu", "4g", 0.25, 0.1643, 0.25], ["Ga", "4g", 0.25, 0.7204, 0.25], ["Ga", "4h", 0, 0.492, 0.6236], ["Se", "4h", 0, 0.0517, 0.8798], ["Se", "4h", 0, 0.1952, 0.4682], ["Se", "4h", 0, 0.4254, 0.1337], ["O", "4h", 0, 0.0504, 0.2283], ["O", "4h", 0, 0.3716, 0.2597], ["O", "4h", 0, 0.3318, 0.7025], ["O", "4h", 0, 0.3758, 0.4841], ["O", "8i", 0.1976, 0.4618, 0.8676], ["O", "8i", 0.2009, 0.1551, 0.8583], ["O", "8i", 0.2068, 0.1769, 0.3935]], "relaxed_in": "r²SCAN", "starting_structure": "a measured one from the Crystallography Open Database"}, "ground_state": {"method": "r²SCAN", "program": "dft", "energy_above_hull_meV_per_atom": 11, "magnetic_order": "antiferromagnetic", "kind_of_order_is_decided_in_this_method": false}, "notes_on_the_results": {"notes": ["The Born charges, as means over directions and each element's atoms, are 2.20 for Cu, 3.45 for Ga, 2.86 for Se and −1.77 for O. A line's dipole needn't follow from the mean Born charges, since their principal values run from 2.49 to 4.01 for Ga, from 1.47 to 3.84 for Se and from −3.42 to −0.70 for O.", "The lowest vibration at Γ, at 18i cm⁻¹, is too near zero to tell whether the crystal would distort.", "The remaining notes are on the crystal's structure and ground state.", "The crystal's relaxation moved far from the starting structure.", "The magnetic order is undecided, since the lowest states are too close to rank with confidence.", "Without a U, the gap in r²SCAN of a compound with moments on an open d shell can be several times too narrow."]}, "run_times": {"this_property": ["r²SCAN finite-difference Γ-point phonons with their ground state (64 atoms, 36 k-points, spin-polarised): 1.7 h on 16 vCPUs (AMD EPYC).", "r²SCAN single point with Berry-phase polarisation, 57 runs (64 atoms, 72 k-points, spin-polarised): 1.7 to 8.3 min each on 16 vCPUs, summing to 4.3 h.", "HSE06 single point (64 atoms, 12 k-points, spin-polarised): 6.5 min on 16 vCPUs (Intel Xeon).", "HSE06 DFPT permittivity and Born charges with their ground state (64 atoms, 12 k-points, further k-points of its own for the field's response, spin-polarised): 59 min on 32 vCPUs (Intel Xeon).", "Together these used 130 vCPU-hours."]}}